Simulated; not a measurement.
{"formula": "Rb2O2H2SeCl4", "space_group": "Cmc2_1", "property": "shifts of the vibrations at Γ with pressure", "method": {"name": "harmonic modes at Γ, from force constants by perturbation theory in r²SCAN, in cells with 2% less and more volume, with the shape and atoms relaxed", "program": "The DFT code, with our own scripts for the modes and their slopes", "known_error": "In our tests on 14 insulators without moments, half of 62 measured slopes, all under 10 cm⁻¹ per GPa, were met within 0.4, and nine in ten within 1.1."}, "notes": ["A Grüneisen parameter is −d ln ν/d ln V, and a slope is that times the frequency over the bulk modulus, both at zero pressure and 0 K.", "Under 50 cm⁻¹ neither a Grüneisen parameter nor a slope counts as a value, since a small error in the forces can change them much.", "In our tests, two codes' Grüneisen parameters differed by up to 0.15 for lines above 170 cm⁻¹, and mostly by up to 0.4 for those from 90 to 150, and none under 90 was compared. For a line near 90 cm⁻¹ that pressure softens fast, they were −5.9 and −4.4.", "Polar modes are taken at their transverse frequencies.", "The remaining notes are on the crystal's structure and ground state.", "The gap in r²SCAN is typically 20 to 30% too narrow, by our tests."], "values": {"highest_mode_slope_cm-1_per_GPa": -5.2, "highest_mode_gruneisen_parameter": -0.02, "least_gruneisen_parameter_of_modes_from_50_cm-1": null, "modes": [{"frequency_cm-1": 36, "symmetry": "A2", "allowed_in": "Raman", "gruneisen_parameter": null, "slope_cm-1_per_GPa": null, "kinetic_energy_and_motion": "Rb 74%, Cl 21%"}, {"frequency_cm-1": 47, "symmetry": "A1", "allowed_in": "Raman and infrared", "gruneisen_parameter": null, "slope_cm-1_per_GPa": null, "kinetic_energy_and_motion": "Cl 52%, Se 19%"}, {"frequency_cm-1": 48, "symmetry": "A2", "allowed_in": "Raman", "gruneisen_parameter": null, "slope_cm-1_per_GPa": null, "kinetic_energy_and_motion": "Cl 60%, Se 28%"}, {"frequency_cm-1": 51, "symmetry": "A2", "allowed_in": "Raman", "gruneisen_parameter": 2.1, "slope_cm-1_per_GPa": 6.9, "kinetic_energy_and_motion": "Rb 76%, Cl 18%"}, {"frequency_cm-1": 53, "symmetry": "B1", "allowed_in": "Raman and infrared", "gruneisen_parameter": 3.1, "slope_cm-1_per_GPa": 10.9, "kinetic_energy_and_motion": "Rb 69%, Cl 15%"}, {"frequency_cm-1": 55, "symmetry": "B2", "allowed_in": "Raman and infrared", "gruneisen_parameter": 2.5, "slope_cm-1_per_GPa": 9.0, "kinetic_energy_and_motion": "Rb 90%"}, {"frequency_cm-1": 56, "symmetry": "B1", "allowed_in": "Raman and infrared", "gruneisen_parameter": 3.5, "slope_cm-1_per_GPa": 12.9, "kinetic_energy_and_motion": "Cl 57%, Rb 42%"}, {"frequency_cm-1": 56, "symmetry": "A1", "allowed_in": "Raman and infrared", "gruneisen_parameter": 2.2, "slope_cm-1_per_GPa": 8.1, "kinetic_energy_and_motion": "Rb 76%"}, {"frequency_cm-1": 61, "symmetry": "A2", "allowed_in": "Raman", "gruneisen_parameter": 3.5, "slope_cm-1_per_GPa": 13.9, "kinetic_energy_and_motion": "Rb 68%, Cl 31%"}, {"frequency_cm-1": 63, "symmetry": "A1", "allowed_in": "Raman and infrared", "gruneisen_parameter": 2.0, "slope_cm-1_per_GPa": 8.3, "kinetic_energy_and_motion": "Rb 90%"}, {"frequency_cm-1": 66, "symmetry": "A2", "allowed_in": "Raman", "gruneisen_parameter": 3.0, "slope_cm-1_per_GPa": 13.2, "kinetic_energy_and_motion": "Cl 70%, Rb 30%"}, {"frequency_cm-1": 68, "symmetry": "B1", "allowed_in": "Raman and infrared", "gruneisen_parameter": 2.6, "slope_cm-1_per_GPa": 11.7, "kinetic_energy_and_motion": "Rb 68%, Cl 25%"}, {"frequency_cm-1": 70, "symmetry": "B2", "allowed_in": "Raman and infrared", "gruneisen_parameter": 2.8, "slope_cm-1_per_GPa": 12.9, "kinetic_energy_and_motion": "Cl 73%, Rb 17%"}, {"frequency_cm-1": 74, "symmetry": "B2", "allowed_in": "Raman and infrared", "gruneisen_parameter": 2.2, "slope_cm-1_per_GPa": 10.8, "kinetic_energy_and_motion": "Rb 47%, Cl 31%"}, {"frequency_cm-1": 74, "symmetry": "B1", "allowed_in": "Raman and infrared", "gruneisen_parameter": 1.9, "slope_cm-1_per_GPa": 9.3, "kinetic_energy_and_motion": "Rb 53%, Cl 45%"}, {"frequency_cm-1": 78, "symmetry": "A1", "allowed_in": "Raman and infrared", "gruneisen_parameter": 2.4, "slope_cm-1_per_GPa": 12.1, "kinetic_energy_and_motion": "Rb 54%, Cl 25%"}, {"frequency_cm-1": 83, "symmetry": "B2", "allowed_in": "Raman and infrared", "gruneisen_parameter": 2.2, "slope_cm-1_per_GPa": 12.3, "kinetic_energy_and_motion": "Cl 38%, Se 36%, Rb 19%"}, {"frequency_cm-1": 87, "symmetry": "B1", "allowed_in": "Raman and infrared", "gruneisen_parameter": 2.1, "slope_cm-1_per_GPa": 11.8, "kinetic_energy_and_motion": "Cl 79%"}, {"frequency_cm-1": 89, "symmetry": "A1", "allowed_in": "Raman and infrared", "gruneisen_parameter": 2.2, "slope_cm-1_per_GPa": 12.7, "kinetic_energy_and_motion": "Cl 79%"}, {"frequency_cm-1": 90, "symmetry": "A2", "allowed_in": "Raman", "gruneisen_parameter": 2.0, "slope_cm-1_per_GPa": 11.6, "kinetic_energy_and_motion": "Cl 47%, Rb 37%"}, {"frequency_cm-1": 92, "symmetry": "B2", "allowed_in": "Raman and infrared", "gruneisen_parameter": 1.6, "slope_cm-1_per_GPa": 9.6, "kinetic_energy_and_motion": "Rb 67%, Cl 20%"}, {"frequency_cm-1": 102, "symmetry": "A1", "allowed_in": "Raman and infrared", "gruneisen_parameter": 1.4, "slope_cm-1_per_GPa": 9.2, "kinetic_energy_and_motion": "Cl 90%"}, {"frequency_cm-1": 110, "symmetry": "A1", "allowed_in": "Raman and infrared", "gruneisen_parameter": null, "slope_cm-1_per_GPa": null, "kinetic_energy_and_motion": "O 54%, H 27%; shifts H₂O groups"}, {"frequency_cm-1": 115, "symmetry": "B2", "allowed_in": "Raman and infrared", "gruneisen_parameter": 1.5, "slope_cm-1_per_GPa": 11.3, "kinetic_energy_and_motion": "Cl 97%"}, {"frequency_cm-1": 118, "symmetry": "B1", "allowed_in": "Raman and infrared", "gruneisen_parameter": 1.4, "slope_cm-1_per_GPa": 10.5, "kinetic_energy_and_motion": "Cl 58%, O 38%"}, {"frequency_cm-1": 121, "symmetry": "A2", "allowed_in": "Raman", "gruneisen_parameter": 1.5, "slope_cm-1_per_GPa": 11.9, "kinetic_energy_and_motion": "Cl 83%"}, {"frequency_cm-1": 126, "symmetry": "A2", "allowed_in": "Raman", "gruneisen_parameter": 2.0, "slope_cm-1_per_GPa": 16.5, "kinetic_energy_and_motion": "O 63%, Cl 19%; shifts H₂O groups"}, {"frequency_cm-1": 126, "symmetry": "A1", "allowed_in": "Raman and infrared", "gruneisen_parameter": 1.2, "slope_cm-1_per_GPa": 9.6, "kinetic_energy_and_motion": "Cl 58%, O 25%"}, {"frequency_cm-1": 127, "symmetry": "B2", "allowed_in": "Raman and infrared", "gruneisen_parameter": 1.7, "slope_cm-1_per_GPa": 14.1, "kinetic_energy_and_motion": "O 81%; shifts H₂O groups"}, {"frequency_cm-1": 129, "symmetry": "B1", "allowed_in": "Raman and infrared", "gruneisen_parameter": 2.0, "slope_cm-1_per_GPa": 16.8, "kinetic_energy_and_motion": "O 50%, Cl 35%"}, {"frequency_cm-1": 134, "symmetry": "B2", "allowed_in": "Raman and infrared", "gruneisen_parameter": 1.3, "slope_cm-1_per_GPa": 11.2, "kinetic_energy_and_motion": "Cl 59%, O 32%"}, {"frequency_cm-1": 140, "symmetry": "A1", "allowed_in": "Raman and infrared", "gruneisen_parameter": 1.3, "slope_cm-1_per_GPa": 12.0, "kinetic_energy_and_motion": "O 43%, Cl 38%"}, {"frequency_cm-1": 141, "symmetry": "B2", "allowed_in": "Raman and infrared", "gruneisen_parameter": 1.9, "slope_cm-1_per_GPa": 17.8, "kinetic_energy_and_motion": "O 47%, Cl 37%"}, {"frequency_cm-1": 147, "symmetry": "A1", "allowed_in": "Raman and infrared", "gruneisen_parameter": 0.4, "slope_cm-1_per_GPa": 3.8, "kinetic_energy_and_motion": "Cl 49%, Se 39%"}, {"frequency_cm-1": 154, "symmetry": "B1", "allowed_in": "Raman and infrared", "gruneisen_parameter": 1.1, "slope_cm-1_per_GPa": 11.3, "kinetic_energy_and_motion": "Cl 96%"}, {"frequency_cm-1": 159, "symmetry": "A2", "allowed_in": "Raman", "gruneisen_parameter": 1.0, "slope_cm-1_per_GPa": 9.9, "kinetic_energy_and_motion": "Cl 97%"}, {"frequency_cm-1": 161, "symmetry": "B2", "allowed_in": "Raman and infrared", "gruneisen_parameter": 0.8, "slope_cm-1_per_GPa": 8.9, "kinetic_energy_and_motion": "Cl 54%, Se 35%"}, {"frequency_cm-1": 163, "symmetry": "A1", "allowed_in": "Raman and infrared", "gruneisen_parameter": null, "slope_cm-1_per_GPa": null, "kinetic_energy_and_motion": "Cl 34%, Se 31%, O 27%; stretches Se–Cl"}, {"frequency_cm-1": 173, "symmetry": "A2", "allowed_in": "Raman", "gruneisen_parameter": -0.34, "slope_cm-1_per_GPa": -3.9, "kinetic_energy_and_motion": "Se 45%, Cl 36%; stretches Se–Cl"}, {"frequency_cm-1": 181, "symmetry": "B1", "allowed_in": "Raman and infrared", "gruneisen_parameter": 0.18, "slope_cm-1_per_GPa": 2.1, "kinetic_energy_and_motion": "Cl 44%, Se 36%; stretches Se–Cl"}, {"frequency_cm-1": 186, "symmetry": "B2", "allowed_in": "Raman and infrared", "gruneisen_parameter": 0.75, "slope_cm-1_per_GPa": 9.1, "kinetic_energy_and_motion": "Cl 92%; stretches Se–Cl"}, {"frequency_cm-1": 194, "symmetry": "A1", "allowed_in": "Raman and infrared", "gruneisen_parameter": 0.27, "slope_cm-1_per_GPa": 3.4, "kinetic_energy_and_motion": "Cl 96%; stretches Se–Cl"}, {"frequency_cm-1": 203, "symmetry": "B2", "allowed_in": "Raman and infrared", "gruneisen_parameter": 0.39, "slope_cm-1_per_GPa": 5.1, "kinetic_energy_and_motion": "Cl 60%, Se 22%; stretches Se–Cl"}, {"frequency_cm-1": 241, "symmetry": "B2", "allowed_in": "Raman and infrared", "gruneisen_parameter": 0.45, "slope_cm-1_per_GPa": 7.0, "kinetic_energy_and_motion": "Cl 91%; stretches Se–Cl"}, {"frequency_cm-1": 245, "symmetry": "A1", "allowed_in": "Raman and infrared", "gruneisen_parameter": 0.48, "slope_cm-1_per_GPa": 7.7, "kinetic_energy_and_motion": "Cl 96%; stretches Se–Cl"}, {"frequency_cm-1": 265, "symmetry": "A1", "allowed_in": "Raman and infrared", "gruneisen_parameter": null, "slope_cm-1_per_GPa": null, "kinetic_energy_and_motion": "O 53%, H 29%, Cl 18%"}, {"frequency_cm-1": 285, "symmetry": "A2", "allowed_in": "Raman", "gruneisen_parameter": 0.01, "slope_cm-1_per_GPa": 0.2, "kinetic_energy_and_motion": "O 73%; turns SeO groups"}, {"frequency_cm-1": 288, "symmetry": "B1", "allowed_in": "Raman and infrared", "gruneisen_parameter": 0.03, "slope_cm-1_per_GPa": 0.6, "kinetic_energy_and_motion": "O 70%; turns SeO groups"}, {"frequency_cm-1": 294, "symmetry": "B2", "allowed_in": "Raman and infrared", "gruneisen_parameter": 0.08, "slope_cm-1_per_GPa": 1.6, "kinetic_energy_and_motion": "O 60%, Se 23%; turns SeO groups"}, {"frequency_cm-1": 299, "symmetry": "B2", "allowed_in": "Raman and infrared", "gruneisen_parameter": null, "slope_cm-1_per_GPa": null, "kinetic_energy_and_motion": "H 79%; turns H₂O groups"}, {"frequency_cm-1": 305, "symmetry": "A1", "allowed_in": "Raman and infrared", "gruneisen_parameter": null, "slope_cm-1_per_GPa": null, "kinetic_energy_and_motion": "O 36%, H 32%, Se 23%"}, {"frequency_cm-1": 328, "symmetry": "B1", "allowed_in": "Raman and infrared", "gruneisen_parameter": -0.87, "slope_cm-1_per_GPa": -18.6, "kinetic_energy_and_motion": "H 86%; turns H₂O groups"}, {"frequency_cm-1": 351, "symmetry": "A2", "allowed_in": "Raman", "gruneisen_parameter": -0.2, "slope_cm-1_per_GPa": -4.6, "kinetic_energy_and_motion": "H 79%; turns H₂O groups"}, {"frequency_cm-1": 430, "symmetry": "A2", "allowed_in": "Raman", "gruneisen_parameter": -0.83, "slope_cm-1_per_GPa": -23.4, "kinetic_energy_and_motion": "H 93%; turns H₂O groups"}, {"frequency_cm-1": 445, "symmetry": "B1", "allowed_in": "Raman and infrared", "gruneisen_parameter": -0.51, "slope_cm-1_per_GPa": -14.9, "kinetic_energy_and_motion": "H 87%; turns H₂O groups"}, {"frequency_cm-1": 926, "symmetry": "A1", "allowed_in": "Raman and infrared", "gruneisen_parameter": -0.07, "slope_cm-1_per_GPa": -4.4, "kinetic_energy_and_motion": "O 83%, Se 17%; stretches Se–O"}, {"frequency_cm-1": 942, "symmetry": "B2", "allowed_in": "Raman and infrared", "gruneisen_parameter": -0.03, "slope_cm-1_per_GPa": -2.0, "kinetic_energy_and_motion": "O 83%, Se 17%; stretches Se–O"}, {"frequency_cm-1": 1618, "symmetry": "B2", "allowed_in": "Raman and infrared", "gruneisen_parameter": null, "slope_cm-1_per_GPa": null, "kinetic_energy_and_motion": "H 92%; bends H₂O groups"}, {"frequency_cm-1": 1627, "symmetry": "A1", "allowed_in": "Raman and infrared", "gruneisen_parameter": -0.01, "slope_cm-1_per_GPa": -1.5, "kinetic_energy_and_motion": "H 92%; bends H₂O groups"}, {"frequency_cm-1": 3689, "symmetry": "A1", "allowed_in": "Raman and infrared", "gruneisen_parameter": null, "slope_cm-1_per_GPa": null, "kinetic_energy_and_motion": "H 96%; stretches O–H symmetrically"}, {"frequency_cm-1": 3690, "symmetry": "B2", "allowed_in": "Raman and infrared", "gruneisen_parameter": null, "slope_cm-1_per_GPa": null, "kinetic_energy_and_motion": "H 96%; stretches O–H symmetrically"}, {"frequency_cm-1": 3800, "symmetry": "A1", "allowed_in": "Raman and infrared", "gruneisen_parameter": -0.02, "slope_cm-1_per_GPa": -6.0, "kinetic_energy_and_motion": "H 93%; stretches O–H antisymmetrically"}, {"frequency_cm-1": 3804, "symmetry": "B2", "allowed_in": "Raman and infrared", "gruneisen_parameter": -0.02, "slope_cm-1_per_GPa": -5.2, "kinetic_energy_and_motion": "H 93%; stretches O–H antisymmetrically"}], "bulk_modulus_GPa": 15, "percent_change_of_axes_for_1_percent_of_volume": {"a": 0.41, "b": 0.24, "c": 0.35}}, "structure": {"cell": {"a": 10.445, "b": 9.981, "c": 9.229}, "sites": [["Rb", "8b", 0.2141, 0.2411, 0], ["O", "4a", 0, 0.04, 0.9975], ["O", "4a", 0, 0.4546, 0.9498], ["H", "4a", 0, 0.0035, 0.4041], ["H", "4a", 0, 0.0331, 0.5663], ["Se", "4a", 0, 0.4876, 0.7785], ["Cl", "4a", 0, 0.2421, 0.7017], ["Cl", "4a", 0, 0.2654, 0.2897], ["Cl", "8b", 0.2376, 0.4955, 0.7492]], "relaxed_in": "r²SCAN", "starting_structure": "a measured one from the Crystallography Open Database"}, "ground_state": {"method": "r²SCAN", "program": "dft", "energy_above_hull_meV_per_atom": 0, "magnetic_order": "none"}, "notes_on_the_results": {"notes": ["The lines at 47, 110, 163, 265, 299, 305, 1618, 3689 and 3690 cm⁻¹ move too unevenly on the two sides to have a single slope. Squeezing and stretching give Grüneisen parameters of 3.65 and −1.33 at 47 cm⁻¹; 1.90 and −1.74 at 110 cm⁻¹; 0.62 and −0.81 at 163 cm⁻¹; 0.28 and −1.52 at 265 cm⁻¹; 0.42 and −3.17 at 299 cm⁻¹; 0.35 and −1.16 at 305 cm⁻¹; 0.00 and −0.11 at 1618 cm⁻¹; 0.01 and 0.06 at 3689 cm⁻¹; 0.01 and 0.06 at 3690 cm⁻¹. Any other figure for such a line is the mean of the two sides', and counts as no value.", "A separate calculation of its harmonic spectrum, by frozen waves, found no imaginary mode at its own wavevectors."]}, "run_times": {"this_property": ["r²SCAN relaxation in a fixed cell, 8 runs (22 atoms, 96 k-points): from 19 s (2 steps) to 49 s (8 steps) on 16 vCPUs (AMD EPYC), summing to 4.4 min.", "r²SCAN DFPT Γ-point phonons with their ground state, 3 runs (22 atoms, 32 k-points): 93 s to 2.4 min each on 16 vCPUs (Intel Xeon), summing to 5.5 min.", "Together these used 2.6 vCPU-hours."]}}